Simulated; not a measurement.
{"formula": "FrRbAu2", "space_group": "Amm2", "property": "refractive index and optical absorption", "method": {"name": "r²SCAN by independent particles, moved to HSE06's gap, without excitons, local fields, phonons or spin–orbit coupling", "program": "dft", "known_error": "In our test on PbTe, whose gap spin–orbit coupling nearly closes, this method falsely made it a solar cell of 28% efficiency."}, "notes": ["If p, d or f levels of Au form a band edge, spin–orbit coupling mixes them, which can brighten a weak or forbidden transition, though not one that parity forbids, and can shrink the spread between polarisations.", "Coordinates of k are in the reciprocal axes of the conventional cell.", "The remaining notes are on the crystal's structure and ground state.", "Nearly all the compounds of Fr from which the hull is built are copies of like elements' compounds, so a missing competing phase is likelier than usual.", "The ground state's two gaps alone don't show whether spin–orbit coupling has inverted the bands.", "In an intermetallic compound, boride, carbide or silicide of a transition metal, the gap in r²SCAN can be too wide as well as too narrow.", "With spin–orbit coupling a gap in r²SCAN is usually too narrow, unless the bands are inverted, so it needn't be nearer the real one than the gap without."], "caution": "Some of these results are doubtful; see the notes after them.", "structure": {"cell": {"a": 4.941, "b": 4.975, "c": 12.672}, "sites": [["Fr", "2a", 0, 0, 0], ["Rb", "2b", 0.5, 0, 0.2832], ["Au", "2a", 0, 0, 0.7092], ["Au", "2b", 0.5, 0, 0.5891]], "relaxed_in": "r²SCAN", "starting_structure": "a guess, made by putting other elements into another crystal's structure, with its cell estimated from like compounds, by learned potentials and a fit to DFT's volumes"}, "values": {"refractive_index_at_long_wavelengths": 3.53, "electronic_permittivity": 12.5, "refractive_index_at_589_nm": 2.55, "refractive_index_at_589_nm_by_polarisation": {"along a": 2.78, "along b": 2.62, "along c": 2.48}, "birefringence_at_long_wavelengths": 1.176, "birefringence_at_589_nm": 0.298, "abbe_number": null, "onset_of_direct_absorption_at_1_per_μm_eV": 0.24, "onset_above_band_gap_eV": 0.1, "onset_of_direct_absorption_at_10_per_μm_eV": 1.03, "direct_absorption_at_589_nm_per_μm": 27, "efficiency_of_an_ideal_solar_cell_0.5_μm_thick_by_direct_absorption_percent": 0.4}, "ground_state": {"method": "r²SCAN", "program": "dft", "energy_above_hull_meV_per_atom": 10, "magnetic_order": "none"}, "notes_on_the_results": {"notes": ["Spin–orbit coupling takes much of HSE06's gap, so this spectrum, which lacks it, may be far from the real one.", "Every transition is moved down by 0.04 eV, which makes the least direct gap 0.22 eV, as in HSE06. The band gap in HSE06 is 0.14 eV, and without phonons nothing is absorbed between the two.", "The transition across r²SCAN's least direct gap, at a point near k = (0, 0.44, 0), is weak: its Kane energy 2|p|²/m is 0.81 eV, as a mean over polarisations (0.00 along a, 0.13 along b and 2.3 along c). The first transition at that point whose mean Kane energy is 1 eV or more lies 1.59 eV higher.", "Some polarisation reaches 1 per μm at 0.22 eV, and at 0.55 eV all of them do, a spread of 0.33 eV. By axis, it is first reached at 0.55 eV along a, 0.40 eV along b and 0.22 eV along c.", "Up to 7 eV, the mean ε₂, smoothed by 0.1 eV, has peaks of 6.0 at 1.1 eV, 7.0 at 2.0 eV, 7.6 at 2.7 eV and 6.3 at 3.5 eV.", "Light of 589 nm lies above the direct gap, so the index there is the real part of a complex one, which we haven't tested and which can change fast with the wavelength. The mean index doesn't rise from 656 nm to 486, where it is 3.03 and 2.74, so it has no Abbe number.", "Sunlight (AM1.5G) offers 69.0 mA/cm² above the band gap of 0.14 eV, of which a film 500 nm thick on a mirror, with no reflection at its front, absorbs 68.1 by direct transitions. With only the radiative loss of a perfect absorber with that gap, a film's efficiency would be 0.4%.", "Spin–orbit coupling, which is left out, leaves little or no band gap, and may move the onsets too. A solar cell's efficiency could be far from this one.", "The onsets share the error of HSE06's gap. In our tests on 27 semiconductors to which it gave under 1 eV, HSE06 missed the measured gap by 0.2 eV on average."]}, "run_times": {"this_property": ["HSE06 single point with band energies, 4 runs (4 atoms, 162 k-points): from 34 s (bands at 14 k-points) to 46 s (bands at 9 k-points) on 16 vCPUs (Intel Xeon), summing to 2.6 min.", "r²SCAN single point with independent-particle optics, 2 runs (4 atoms, 200 k-points): 22 s (1 k-point for the optics, 7 empty bands) and 5.5 min (27 empty bands, k·p interpolation between the k-points) on 4 vCPUs (Intel Xeon).", "Together these used 65 vCPU-minutes."]}}